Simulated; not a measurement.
{"formula": "InPu2Br6", "space_group": "P-31m", "property": "band gap", "method": {"name": "HSE06, without phonons or spin–orbit coupling", "program": "dft", "known_error": "We have no test on such magnets, and in our tests on four magnetic dioxides of actinides HSE06 missed the measured gap by 0.3 eV on average."}, "notes": ["Whether the gap is direct is judged in the zone of the magnetic cell, which is twice as large as the crystal's primitive cell and folds its bands.", "Spin–orbit coupling, which is left out, splits a partly filled f shell, and may change this gap markedly.", "The remaining notes are on the crystal's structure and ground state.", "A partly filled 5f shell has several states in r²SCAN, and a calculation can end in one that is up to 0.1 eV per atom above the lowest, with another gap and another ranking of the magnetic orders.", "r²SCAN puts the filled 5f levels of plutonium too high and the empty ones too low, so the real gap may be much wider than r²SCAN's, as it was by 1.5 to 2 eV in our tests of three dioxides.", "r²SCAN+rVV10 can choose the wrong magnetic order, or give one to a crystal that really has none."], "caution": "The crystal's structure or ground state is in some doubt; see the notes after the results.", "values": {"band_gap_eV": 0.63, "gap_type": "direct", "least_direct_gap_eV": 0.63, "band_gap_with_spin_orbit_eV": null}, "structure": {"cell": {"a": 7.561, "c": 6.776}, "sites": [["In", "1a", 0, 0, 0], ["Pu", "2d", "1/3", "2/3", 0.5], ["Br", "6k", 0.3658, 0, 0.2517]], "relaxed_in": "r²SCAN+rVV10", "starting_structure": "a calculated one from the Alexandria database"}, "ground_state": {"method": "r²SCAN+rVV10", "program": "dft", "energy_above_hull_meV_per_atom": 94, "band_gap_eV": 0.27, "band_gap_with_spin_orbit_eV": 0.25, "magnetic_order": "antiferromagnetic", "kind_of_order_is_decided_in_this_method": false}, "notes_on_the_results": {"notes": ["HSE06 with spin–orbit coupling isn't set up here for magnets. The change that the coupling makes in r²SCAN+rVV10 would leave a gap of 0.60 eV, but what it does to this partly filled shell there needn't hold in HSE06.", "The remaining notes are on the crystal's structure and ground state.", "The ground state's moments on plutonium are the spins alone, without the orbital moments that spin–orbit coupling brings. The real moments on plutonium, and their order, may be quite different, or they may vanish.", "The magnetic order is undecided, since the states that were compared may fill their orbitals differently.", "In its magnetic order, a distortion strains the crystal by up to 2.0% and shifts atoms by up to 0.06 Å, which is averaged out in the structure that is given."]}, "run_times": {"this_property": ["HSE06 single point with band energies, 3 runs (18 atoms, 12 k-points, spin-polarised): from 13 min to 1.8 h (both of those: bands at 6 k-points) on 32 vCPUs (Intel Xeon), summing to 2.2 h.", "PBEsol+U single point, 2 runs (18 atoms, 4 k-points, spin-polarised): 19 to 70 s each on 4 vCPUs (Intel Xeon).", "PBEsol+U search for the lowest filling of the orbitals (18 atoms, 4 k-points, spin-polarised, light settings): 7.0 min on 4 vCPUs (Intel Xeon).", "Together these used 72 vCPU-hours."]}}